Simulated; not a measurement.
{"material": "amorphous SiO₂/largely crystalline HfO₂ with an oxide layer of 75% P and 25% La", "family": "dipole layers between amorphous silica and largely crystalline hafnia", "design": {"dopant": "La", "codopant": "P", "share": 75}, "added_cations_1e14_per_cm2": {"La": 1.81, "P": 5.44}, "method": "Learned potentials made this structure. NEP89 quenched the two films, and PET-MAD relaxed them, and then, with every mass set to 25 u, melted the middle of the stack at 5000 K, held it at 3200 K for 4.5 ps, cooled it to 1400 K in 9 ps and then to 100 K, and relaxed it. r²SCAN at 500 eV (PAW, Γ point, dipole correction) then relaxed it for up to 12 steps, towards 0.12 eV/Å. Atoms tagged 0 stayed where the potentials put them, and those tagged 2 moved as one body. The undoped stacks' and crystalline oxides' values were calculated beforehand in the DFT code, with the same PAW files. A threshold shift is the vacuum step of a blank, which is the same stack with a layer of HfO₂, less this stack's. In trials with P alone, no chain of bonds joined the silica to the hafnia in 3 of 16 cells. The shift of such a cell is that of two separate faces with the oxide between them, and not of a bonded gate stack.", "check_against_measurements": "This method missed its check: for six elements, differences between mean shifts were 0.32 V off, where 0.25 was allowed and predicting no change gives 0.44. That supports a large change's direction, and not its size. The other quantities are unchecked. No measured shift was compared for P.", "limits": "There is no silicon channel, gate metal or fixed charge, and the layer was put at the interface by hand. The potentials have no explicit long-range electrostatics. PET-MAD's energies favour large dipoles more than r²SCAN's do, so it probably exaggerates differences between layers. The slab's free faces can set its gap. The melt's height is fixed by an assumed volume for each oxide, which the added thickness mostly repeats.", "note": "This is one small glass. Its step scatters from glass to glass by 0.6 to 1.2 V, depending on the layer, so only the mean of many is a prediction. A state's shares are as the DFT code divides it among the atoms, and another division would give other shares.", "zero_of_the_shifts": "The blank only adds HfO₂ to HfO₂, which should shift nothing, yet its vacuum step lies 0.26 ± 0.05 V from that of the stack with no layer, for an unknown cause. So the zero of these shifts is unsure by about that much, and those from the blank were mostly more negative than the measured ones.", "threshold_shift_of_all_cells_V": {"mean": -0.51, "standard_error": 0.103, "cells": 127, "mean_from_the_stack_with_no_layer": -0.246}, "r2SCAN": {"vacuum_step_hafnia_less_silica_eV": -1.752, "slab_gap_eV": 3.976, "highest_filled_state_shares": {"O": 0.95, "Si": 0.0, "Hf": 0.0, "P": 0.04, "La": 0.01}, "lowest_empty_state_shares": {"O": 0.4, "Si": 0.0, "Hf": 0.6, "P": 0.0, "La": 0.0}, "threshold_shift_V": 0.335, "largest_force_left_eV_per_angstrom": 0.168, "dopants": {"La": {"effective_coordination_number": 3.62, "oxygen_bond_angstrom": 2.324, "share_of_its_oxygens_on_Si": 0.22, "share_of_its_oxygens_on_Hf": 0.33}, "P": {"effective_coordination_number": 3.88, "oxygen_bond_angstrom": 1.537, "share_of_its_oxygens_on_Si": 0.17, "share_of_its_oxygens_on_Hf": 0.52}}, "Si_O_Si_bridges": 45, "oxygens_on_one_Si": 6, "O_O_bonds": 0}, "structure_from_the_learned_potentials": {"cell_angstrom": [10.5, 10.5, 30.0], "elements": "O O O O O O Si O O O O O Si Si O O Si O O Si O O Si Si O O O Si O Si Si O O O O O Si O O O Si O O Si Si Si O Si Si Si Si Si O O Si Si O O O O O Si O O Si O O O O O O O Hf O Hf Hf O Hf Hf Hf O Hf O O O O O O O Hf Hf O Hf Hf O O O O Hf O O O Hf O O O O Hf O O O O O Hf O O O Hf Hf Hf O Hf O O O Hf Hf O O O O O O O O O O Hf Hf O O O Hf O P O P O O O O O La O La O P O P O O O O O O P O O P O", "tags": "11011101000011110100001111110101011001101010001011111001111110011000000121112121222212212121211121221121211211122111211112222122112212222121112211111111111111111111111111", "positions_angstrom": [[7.698, 9.972, 13.88], [8.662, 7.51, 13.896], [5.738, 10.232, 6.155], [3.381, 6.776, 13.616], [0.639, 6.39, 13.71], [4.473, 1.256, 10.416], [6.43, 6.566, 7.384], [10.22, 6.071, 11.023], [1.25, 0.537, 7.268], [0.655, 1.933, 5.148], [3.642, 8.702, 6.594], [6.142, 5.999, 8.905], [5.106, 1.86, 11.746], [5.24, 7.03, 9.828], [7.682, 2.235, 9.191], [3.579, 8.828, 12.134], [0.728, 7.141, 7.784], [2.256, 1.939, 9.262], [9.621, 7.134, 5.238], [8.644, 1.46, 8.123], [10.139, 5.967, 7.542], [3.02, 0.403, 5.475], [2.145, 5.778, 13.906], [7.442, 0.211, 12.437], [7.701, 6.644, 11.28], [6.25, 8.306, 10.0], [9.19, 8.164, 9.87], [9.546, 6.157, 14.019], [0.461, 9.756, 5.043], [4.437, 7.554, 12.616], [0.999, 1.764, 8.305], [4.729, 6.599, 11.305], [2.16, 6.698, 7.132], [1.125, 7.373, 9.3], [6.171, 2.99, 11.279], [4.944, 6.432, 6.669], [1.363, 0.512, 5.652], [8.506, 4.058, 10.723], [7.852, 9.486, 11.487], [7.773, 0.113, 7.897], [3.325, 0.716, 9.453], [8.379, 9.39, 5.726], [5.903, 7.95, 13.261], [7.14, 9.61, 6.783], [4.124, 10.233, 6.533], [3.674, 7.267, 7.304], [1.631, 10.477, 12.866], [10.28, 2.947, 6.133], [0.087, 7.558, 10.491], [7.738, 8.152, 10.621], [7.264, 8.39, 14.141], [7.68, 2.675, 10.748], [9.389, 5.337, 15.425], [0.056, 8.493, 7.189], [9.87, 8.713, 5.736], [2.136, 9.494, 11.717], [10.056, 1.348, 8.955], [0.888, 8.425, 11.574], [8.911, 5.074, 13.013], [0.048, 9.765, 18.928], [8.228, 1.52, 11.814], [9.252, 5.818, 6.186], [8.962, 2.128, 6.671], [5.888, 0.66, 12.497], [8.792, 5.446, 11.451], [9.746, 4.379, 5.542], [3.961, 7.389, 8.899], [6.796, 8.162, 7.447], [7.65, 5.815, 6.591], [4.055, 0.388, 8.026], [0.745, 3.134, 7.448], [2.469, 10.064, 10.206], [5.216, 6.759, 23.427], [8.795, 7.184, 21.211], [5.097, 0.362, 19.439], [8.649, 6.273, 19.392], [5.215, 2.875, 24.9], [7.058, 8.817, 20.858], [3.465, 4.171, 24.53], [1.83, 0.394, 19.371], [1.716, 2.876, 24.903], [6.966, 9.422, 24.528], [10.466, 0.393, 23.142], [6.965, 2.922, 22.946], [5.834, 2.498, 18.611], [5.218, 8.128, 24.898], [5.215, 0.068, 24.952], [0.333, 2.12, 18.875], [3.463, 2.921, 22.946], [5.327, 3.549, 16.885], [3.465, 9.422, 24.528], [8.744, 2.234, 21.19], [6.963, 4.172, 24.53], [1.574, 5.852, 19.706], [3.391, 9.555, 19.256], [3.509, 6.645, 19.501], [3.465, 0.394, 23.138], [5.118, 9.53, 21.054], [8.713, 6.758, 23.428], [10.469, 8.172, 22.942], [8.389, 2.334, 18.592], [7.368, 4.808, 20.101], [10.466, 9.419, 24.529], [1.581, 1.71, 21.206], [3.466, 5.644, 23.141], [1.677, 9.613, 20.995], [5.352, 1.663, 21.173], [1.715, 6.758, 23.426], [3.387, 1.672, 19.348], [10.156, 4.903, 19.994], [5.03, 4.115, 20.759], [8.716, 8.127, 24.899], [8.715, 0.068, 24.957], [6.963, 2.86, 20.315], [6.893, 10.151, 19.364], [1.491, 5.675, 17.72], [10.466, 2.919, 22.948], [0.017, 3.059, 20.795], [10.372, 8.704, 20.982], [3.515, 2.876, 20.891], [8.766, 8.123, 18.045], [5.216, 1.508, 23.428], [3.466, 8.171, 22.944], [1.715, 5.317, 24.953], [5.215, 5.318, 24.955], [5.442, 5.765, 19.802], [1.715, 1.508, 23.43], [8.717, 2.877, 24.903], [6.792, 7.323, 19.401], [5.648, 5.355, 17.833], [8.712, 5.318, 24.956], [6.964, 5.644, 23.14], [1.654, 7.061, 21.323], [6.969, 8.172, 22.943], [1.715, 8.126, 24.897], [6.968, 0.396, 23.14], [1.716, 0.067, 24.956], [3.464, 8.285, 20.857], [10.464, 4.172, 24.532], [2.418, 0.524, 17.246], [5.159, 7.023, 21.383], [8.793, 9.77, 21.238], [8.717, 1.509, 23.431], [10.463, 5.644, 23.142], [3.824, 0.417, 16.531], [2.305, 2.337, 14.596], [10.225, 8.533, 18.0], [2.519, 4.373, 13.145], [3.545, 6.739, 16.634], [7.358, 3.811, 16.06], [3.415, 4.237, 17.272], [3.518, 10.147, 15.264], [1.188, 0.229, 15.036], [4.446, 1.791, 16.334], [5.517, 7.824, 17.229], [4.894, 10.191, 17.396], [3.325, 3.217, 13.922], [6.876, 8.142, 15.652], [8.66, 4.468, 16.47], [8.465, 5.402, 17.623], [0.462, 8.584, 16.714], [4.44, 3.832, 14.764], [0.18, 7.42, 19.168], [9.868, 0.996, 16.819], [2.008, 4.161, 20.614], [2.697, 5.504, 16.794], [2.028, 5.232, 15.428], [9.794, 3.437, 16.863], [9.643, 2.096, 17.798], [3.954, 2.454, 12.706]]}, "structure_after_r2SCAN": {"cell_angstrom": [10.5, 10.5, 30.0], "elements": "O O O O O O Si O O O O O Si Si O O Si O O Si O O Si Si O O O Si O Si Si O O O O O Si O O O Si O O Si Si Si O Si Si Si Si Si O O Si Si O O O O O Si O O Si O O O O O O O Hf O Hf Hf O Hf Hf Hf O Hf O O O O O O O Hf Hf O Hf Hf O O O O Hf O O O Hf O O O O Hf O O O O O Hf O O O Hf Hf Hf O Hf O O O Hf Hf O O O O O O O O O O Hf Hf O O O Hf O P O P O O O O O La O La O P O P O O O O O O P O O P O", "tags": "11011101000011110100001111110101011001101010001011111001111110011000000121112121222212212121211121221121211211122111211112222122112212222121112211111111111111111111111111", "positions_angstrom": [[7.608, 10.205, 13.913], [8.784, 7.832, 13.925], [5.738, 10.232, 6.155], [3.538, 6.981, 13.684], [0.805, 6.738, 13.841], [4.58, 1.537, 10.284], [6.43, 6.566, 7.384], [10.326, 6.25, 11.184], [1.25, 0.537, 7.268], [0.655, 1.933, 5.148], [3.642, 8.702, 6.594], [6.142, 5.999, 8.905], [5.134, 2.155, 11.65], [5.27, 7.051, 9.828], [7.793, 2.357, 9.207], [3.816, 8.892, 12.066], [0.728, 7.141, 7.784], [2.269, 1.994, 9.227], [9.621, 7.134, 5.238], [8.644, 1.46, 8.123], [10.139, 5.967, 7.542], [3.02, 0.403, 5.475], [2.276, 6.08, 14.096], [7.361, 0.382, 12.445], [7.792, 6.73, 11.386], [6.316, 8.298, 9.99], [9.258, 8.336, 10.039], [9.715, 6.521, 14.129], [0.461, 9.756, 5.043], [4.612, 7.619, 12.633], [0.999, 1.764, 8.305], [4.842, 6.628, 11.339], [2.16, 6.698, 7.132], [1.105, 7.426, 9.3], [6.273, 3.222, 11.229], [4.944, 6.432, 6.669], [1.363, 0.512, 5.652], [8.677, 4.162, 10.924], [7.708, 9.604, 11.541], [7.773, 0.113, 7.897], [3.408, 0.85, 9.452], [8.379, 9.39, 5.726], [6.04, 8.035, 13.33], [7.14, 9.61, 6.783], [4.124, 10.233, 6.533], [3.674, 7.267, 7.304], [2.019, 10.458, 13.11], [10.28, 2.947, 6.133], [0.182, 7.709, 10.567], [7.769, 8.234, 10.714], [7.335, 8.604, 14.208], [7.782, 2.822, 10.768], [9.68, 5.974, 15.666], [0.056, 8.493, 7.189], [9.87, 8.713, 5.736], [2.359, 9.582, 11.806], [10.065, 1.317, 8.944], [1.069, 8.586, 11.583], [9.087, 5.335, 13.234], [0.728, 10.726, 19.361], [8.239, 1.628, 11.824], [9.252, 5.818, 6.186], [8.962, 2.128, 6.671], [5.832, 0.939, 12.473], [8.923, 5.581, 11.632], [9.746, 4.379, 5.542], [3.961, 7.389, 8.899], [6.796, 8.162, 7.447], [7.65, 5.815, 6.591], [4.055, 0.388, 8.026], [0.745, 3.134, 7.448], [2.623, 10.253, 10.337], [5.814, 7.868, 23.904], [9.391, 8.218, 21.628], [5.711, 1.383, 19.969], [9.219, 7.292, 19.802], [5.813, 3.984, 25.378], [7.709, 9.875, 21.31], [4.063, 5.28, 25.008], [2.441, 1.426, 19.814], [2.314, 3.985, 25.38], [7.565, 10.532, 25.005], [11.064, 1.502, 23.619], [7.563, 4.031, 23.423], [6.402, 3.446, 19.193], [5.816, 9.237, 25.375], [5.813, 1.177, 25.43], [0.882, 3.093, 19.375], [4.062, 4.03, 23.423], [5.938, 4.382, 17.526], [4.064, 10.531, 25.005], [9.353, 3.304, 21.754], [7.561, 5.281, 25.008], [2.199, 6.875, 20.065], [3.978, 10.583, 19.741], [4.099, 7.745, 19.865], [4.064, 1.503, 23.616], [5.736, 10.532, 21.524], [9.312, 7.867, 23.906], [11.067, 9.281, 23.419], [8.96, 3.491, 19.243], [7.948, 5.853, 20.536], [11.064, 10.528, 25.006], [2.194, 2.8, 21.698], [4.065, 6.753, 23.618], [2.274, 10.686, 21.482], [5.905, 2.716, 21.709], [2.313, 7.867, 23.903], [3.99, 2.702, 19.821], [10.755, 5.952, 20.446], [5.623, 5.163, 21.224], [9.314, 9.236, 25.376], [9.313, 1.178, 25.434], [7.564, 3.903, 20.903], [7.577, 11.389, 20.024], [2.148, 6.39, 18.114], [11.064, 4.028, 23.426], [0.618, 4.121, 21.253], [11.019, 9.695, 21.423], [4.105, 3.92, 21.371], [9.346, 9.191, 18.514], [5.815, 2.618, 23.905], [4.065, 9.28, 23.421], [2.313, 6.426, 25.431], [5.813, 6.427, 25.432], [6.035, 6.826, 20.269], [2.314, 2.617, 23.907], [9.315, 3.986, 25.38], [7.356, 8.373, 19.835], [6.053, 6.276, 18.323], [9.31, 6.426, 25.434], [7.562, 6.753, 23.618], [2.248, 8.089, 21.75], [7.567, 9.281, 23.42], [2.313, 9.235, 25.374], [7.566, 1.505, 23.617], [2.314, 1.176, 25.433], [4.051, 9.326, 21.318], [11.063, 5.281, 25.009], [3.092, 1.44, 17.672], [5.691, 8.034, 21.857], [9.471, 10.78, 21.713], [9.316, 2.618, 23.908], [11.061, 6.753, 23.62], [4.514, 1.304, 17.032], [2.779, 2.577, 14.687], [10.818, 9.53, 18.44], [2.424, 4.627, 13.369], [3.906, 7.481, 16.68], [7.83, 4.622, 16.7], [4.002, 4.996, 17.297], [4.326, 10.792, 15.894], [1.993, 0.55, 15.261], [5.134, 2.653, 16.701], [5.733, 8.687, 17.424], [5.588, 11.153, 17.967], [3.556, 3.581, 13.842], [7.011, 8.383, 15.752], [9.151, 5.334, 16.945], [9.063, 6.42, 17.979], [1.031, 9.527, 17.136], [4.708, 4.285, 14.438], [0.784, 8.377, 19.532], [10.145, 1.868, 17.499], [2.621, 5.217, 21.017], [3.144, 6.204, 16.958], [2.277, 5.843, 15.717], [10.3, 4.343, 17.363], [10.12, 3.052, 18.371], [3.924, 2.84, 12.486]]}, "run_times": ["melt and quench of 2 cells with the learned potential PET-MAD, 64 runs (170 atoms): 2,454 to 5,757 s each on 4 vCPUs (AMD EPYC, Intel Xeon).", "r²SCAN relaxation, 128 runs (170 atoms): 108 to 1,222 s each on 16 vCPUs (AMD EPYC, Intel Xeon).", "HSE06 single point, 4 runs (170 atoms): 408 to 921 s each on 16 vCPUs (AMD EPYC, Intel Xeon)."]}